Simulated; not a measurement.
{"formula": "Hf3NbMn4", "space_group": "Pmmm", "property": "Bader charges", "method": {"name": "r²SCAN, with Bader's analysis of the density", "program": "our DFT code", "known_error": "In our tests on over 100 crystals, our DFT code's and VASP's mean charges of an element differed by 0.01 e in the median, and by about 0.3 e at most, in perchlorates, where our DFT code's match a calculation with all the electrons."}, "notes": ["Sites are numbered by element in the order of the structure's list, and are given only where an element's atoms differ by 0.05 e or more.", "A Bader charge is not an oxidation state: in a salt it's usually smaller, and in an alloy it also counts how the atoms share the space.", "Our own script averages the atoms' charges, and gives any maximum of the density on a bond between two like atoms of a non-metal or metalloid to those atoms.", "Electrons between the atoms, as in an electride, count as an atom's unless the density has a maximum there.", "The values leave out spin–orbit coupling.", "The remaining notes are on the crystal's structure and ground state.", "r²SCAN can give a metal moments that are too large, or that the real one lacks, and can choose the wrong order.", "r²SCAN's large moments on Mn made several metals' volumes over 5% too large in our tests."], "caution": "The crystal's structure or ground state is in some doubt; see the notes after the results.", "values": {"mean_charges_e": {"Hf": 1.03, "Nb": 0.34, "Mn": -0.86}, "charges_of_unlike_sites_e": {"Hf1": 1.07, "Hf2": 1.02, "Mn1": -1.4, "Mn2": -0.52, "Mn3": -0.76}, "mean_basin_volumes_Å3": {"Hf": 15.7, "Nb": 17.0, "Mn": 17.3}}, "structure": {"cell": {"a": 3.214, "b": 4.564, "c": 9.069}, "sites": [["Hf", "1a", 0, 0, 0], ["Hf", "2r", 0, 0.5, 0.2359], ["Nb", "1c", 0, 0, 0.5], ["Mn", "1f", 0.5, 0.5, 0], ["Mn", "1h", 0.5, 0.5, 0.5], ["Mn", "2s", 0.5, 0, 0.2721]], "relaxed_in": "r²SCAN", "starting_structure": "a calculated one from the Alexandria database"}, "ground_state": {"method": "r²SCAN", "program": "our DFT code", "energy_above_hull_meV_per_atom": 158, "magnetic_order": "ferrimagnetic", "kind_of_order_is_decided_in_this_method": false}, "notes_on_the_results": {"notes": ["The remaining notes are on the crystal's structure and ground state.", "The magnetic order is undecided, since the lowest states are too close to rank with confidence."]}, "run_times": {"this_property": ["Our DFT code, r²SCAN single point with Bader charges (8 atoms, 640 k-points, spin-polarised): 64 s on 16 vCPUs (Intel Xeon)."]}}